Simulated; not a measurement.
{"material": "ScB₂ on Si(110)", "family": "metallic compounds on silicon and germanium", "design": {"semiconductor": "Si", "face": "(110)", "contact": "ScB2"}, "name": "ScB₂ on Si(110)", "semiconductor": "Si", "semiconductor_face": "(110)", "contact": "ScB2", "contact_structure": "relaxed from COD 1510831", "contact_space_group": "P6/mmm", "spin": "none, so any magnetic order is left out", "terminating_element": null, "segregated_element": null, "method": "Periodic cells of alternating semiconductor and contact, each with two interfaces and its own orientation of the contact, which takes the strain. The learned potential PET-MAD chose each cell's endings and arrangement. Our DFT code then relaxed all but the semiconductor's middle in r²SCAN (PAW, 480 eV). A barrier joins r²SCAN's Fermi level to the bulk's HSE06 band edges through the electrostatic potential in that middle, with spin–orbit coupling in the valence edge. It and the interface energy are means of the cell's two interfaces. The interface energy is against the bulk semiconductor and the strained contact, whose strain energy is the learned potential's, at the chemical potentials given, which are in the middle of any range that is left free, and against the pure element for any added atoms. That with no reservoir has each cell at the potentials that favour it least, of those that the two crystals allow. A relaxation has settled once its forces are under 0.12 eV/Å and the next step promises under 0.03 eV, or once they are under 0.35 eV/Å and two steps have gained under 0.03 eV.", "check_against_measurements": {"summary": "This method failed its comparison with measurements on such contacts. Against published barriers of 12 compound contacts on Si and Ge, half of them sputtered nitrides and most with one reading, it was 0.30 eV off (root mean square). The difference between two contacts was 0.36 eV off, which is worse than the 0.26 eV of predicting none, and had the right sign in only 7 of 18 pairs that differ by 0.2 eV or more. Three of the nitrides, including the worst miss, had an amorphous layer at the interface, which the calculation lacks, but it fails without them too. SiGe and interface energies are unchecked. So these values are this method's, and aren't known to be a real contact's.", "properties": {}}, "notes": ["every interface is clean and at 0 K; the search lets the outer 3 to 4 Å of each crystal mix, which for a reactive metal can take up most or all of the contact, as that may be only 11 Å thick", "the search is short and can miss the lowest arrangement, and the barriers have no image lowering or band bending", "the k-mesh is shifted to leave out the zone's centre, so states at a band's very edge aren't sampled; a negative barrier means that the Fermi level lies in the band, and its size is rough", "VASP supplied the band edges' small steps from the k-mesh to the true extrema, and the spin–orbit shift"], "electron_barrier_eV": 0.5, "hole_barrier_eV": 0.61, "hse06_band_gap_eV": 1.12, "interface_energy_J_per_m2": 1.16, "interface_energy_with_no_reservoir_J_per_m2": 2.44, "values_are": "means over the cells", "cells_without_a_result": 0, "barrier_standard_error_eV": 0.08, "barrier_standard_error_is": "from the 0.14 eV by which such a contact's cells usually scatter", "chemical_potentials_against_the_elements_eV": {"Si": 0.0, "Sc": -1.37, "B": -0.69}, "cells": [{"contact_face": "(0001)", "contact_strains_percent": [2.0, -0.1], "area_angstrom2": 104.6, "formula": "B96Sc60Si130", "electron_barrier_eV": 0.52, "hole_barrier_eV": 0.6, "interface_energy_J_per_m2": 1.05, "k_mesh": [6, 2, 1], "largest_force_eV_per_angstrom": 0.057, "relaxation_settled": true, "thickest_mixed_layer_angstrom": 0.0, "contact_atoms": 156, "contact_atoms_over_3.6_angstrom_from_the_semiconductors": 132, "structure_from_the_learned_potential": {"lattice_angstrom": [[0.0, 5.44, 0.0], [-19.232, 0.0, 0.0], [0.619, -0.017, 41.746]], "species": ["B", "B", "B", "B", "B", "B", "B", "B", "B", "B", "B", "B", "B", "B", "B", "B", "B", "B", "B", "B", "B", "B", "B", "B", "Sc", "Sc", "Sc", "Sc", "Sc", "Sc", "Sc", "Sc", "Sc", "Sc", "Sc", "Sc", "Si", "Si", "Si", "Si", "Si", "Si", "Si", "Si", "Si", "Si", "Si", "Si", "Si", "Si", "Si", "Si", "Si", "Si", "Si", "Si", "Si", "Si", "Si", "Si", "Si", "Si", "Si", "Si", "Si", "Si", "Si", "Si", "Si", "Si", "Si", "Si", "Si", "Si", "Si", "Si", "Si", "Si", "Si", "Si", "Si", "Si", "Si", "Si", "Si", "Si", "Si", "Si", "Si", "Si", "Si", "Si", "Si", "Si", "Si", "Si", "Si", "Si", "Si", "Si", "Si", "Si", "Si", "Si", "Si", "Si", "Si", "Si", "Si", "Si", "Si", "Si", "Si", "Si", "Si", "Si", "Si", "Si", "Si", "Si", "Si", "Si", "Si", "Si", "Si", "Si", "Si", "Si", "Si", "Si", "Si", "Si", "Si", "Si", "Si", "Si", "Si", "Si", "Si", "Si", "Si", "Si", "Si", "Si", "Si", "Si", "Si", "Si", "Si", "Si", "Si", "Si", "Si", "Si", "Si", "Si", "Si", "Si", "Si", "Si", "Si", "Si", "Si", "Si", "Si", "Si", "Sc", "Sc", "Sc", "Sc", "Sc", "Sc", "Sc", "Sc", "Sc", "Sc", "Sc", "Sc", "B", "B", "B", "B", "B", "B", "B", "B", "B", "B", "B", "B", "B", "B", "B", "B", "B", "B", "B", "B", "B", "B", "B", "B", "Sc", "Sc", "Sc", "Sc", "Sc", "Sc", "Sc", "Sc", "Sc", "Sc", "Sc", "Sc", "B", "B", "B", "B", "B", "B", "B", "B", "B", "B", "B", "B", "B", "B", "B", "B", "B", "B", "B", "B", "B", "B", "B", "B", "Sc", "Sc", "Sc", "Sc", "Sc", "Sc", "Sc", "Sc", "Sc", "Sc", "Sc", "Sc", "B", "B", "B", "B", "B", "B", "B", "B", "B", "B", "B", "B", "B", "B", "B", "B", "B", "B", "B", "B", "B", "B", "B", "B", "Sc", "Sc", "Sc", "Sc", "Sc", "Sc", "Sc", "Sc", "Sc", "Sc", "Sc", "Sc"], "cartesian_positions_angstrom": [[-8.621, 4.331, -15.589], [-18.238, 2.485, -15.587], [-8.644, 2.49, -15.586], [-18.259, 4.327, -15.587], [-11.838, 4.371, -15.576], [-15.041, 4.369, -15.577], [-5.426, 2.448, -15.576], [-2.223, 2.446, -15.574], [-10.241, 1.611, -15.562], [-7.024, 5.21, -15.564], [-0.628, 5.206, -15.564], [-16.638, 1.606, -15.562], [-16.639, 5.27, -15.552], [-7.02, 1.546, -15.551], [-13.44, 1.64, -15.543], [-3.825, 5.176, -15.545], [-10.245, 5.274, -15.549], [-0.627, 1.543, -15.548], [-5.414, 4.28, -15.544], [-15.032, 2.536, -15.54], [-2.232, 4.278, -15.541], [-11.85, 2.539, -15.538], [-13.442, 5.292, -15.523], [-3.823, 1.525, -15.522], [-16.671, 3.469, -13.948], [-7.055, 3.354, -13.947], [-10.21, 3.474, -13.944], [-0.593, 3.349, -13.944], [-13.442, 3.518, -13.856], [-3.826, 3.306, -13.856], [-8.631, 0.694, -13.818], [-18.247, 0.691, -13.818], [-15.038, 0.751, -13.756], [-5.423, 0.634, -13.758], [-2.223, 0.631, -13.754], [-11.839, 0.754, -13.753], [-1.971, 2.836, -11.655], [-11.584, 3.985, -11.656], [-5.695, 2.833, -11.655], [-15.31, 3.988, -11.655], [-17.365, 2.56, -11.589], [-9.542, 2.548, -11.587], [-7.743, 4.267, -11.59], [-19.162, 4.275, -11.586], [-13.449, 2.386, -11.535], [-3.832, 4.436, -11.536], [-11.524, 5.325, -9.675], [-5.768, 1.489, -9.679], [-15.384, 5.328, -9.677], [-1.909, 1.493, -9.677], [-17.282, 1.324, -9.614], [-9.626, 1.32, -9.611], [-7.665, 0.053, -9.611], [-0.012, 0.058, -9.608], [-13.453, 1.223, -9.555], [-3.838, 0.153, -9.554], [-17.306, 2.708, -7.699], [-13.457, 2.674, -7.687], [-9.606, 2.706, -7.698], [-3.84, 4.138, -7.688], [-7.69, 4.103, -7.699], [-19.22, 4.106, -7.698], [-5.763, 2.77, -7.702], [-1.917, 2.774, -7.701], [-15.378, 4.042, -7.703], [-11.533, 4.039, -7.702], [-13.459, 1.341, -5.757], [-9.613, 1.356, -5.769], [-5.767, 1.38, -5.786], [-1.918, 1.38, -5.786], [-17.304, 1.358, -5.77], [-11.535, -0.014, -5.784], [-7.688, 0.008, -5.768], [-3.843, 0.024, -5.755], [0.002, 0.01, -5.766], [-15.384, -0.013, -5.784], [-11.539, 4.08, -3.846], [-7.693, 4.08, -3.846], [-3.846, 4.08, -3.846], [0.0, 4.08, -3.846], [-15.386, 4.08, -3.846], [-9.616, 2.72, -3.846], [-5.77, 2.72, -3.846], [-1.923, 2.72, -3.846], [-17.309, 2.72, -3.846], [-13.462, 2.72, -3.846], [-9.616, 1.36, -1.923], [-5.77, 1.36, -1.923], [-1.923, 1.36, -1.923], [-17.309, 1.36, -1.923], [-13.462, 1.36, -1.923], [-7.693, 0.0, -1.923], [-3.846, 0.0, -1.923], [-19.232, 0.0, -1.923], [-15.386, 0.0, -1.923], [-11.539, 0.0, -1.923], [-7.693, 4.08, 0.0], [-3.846, 4.08, 0.0], [0.0, 4.08, 0.0], [-15.386, 4.08, 0.0], [-11.539, 4.08, 0.0], [-5.77, 2.72, 0.0], [-1.923, 2.72, 0.0], [-17.309, 2.72, 0.0], [-13.462, 2.72, 0.0], [-9.616, 2.72, 0.0], [-5.77, 1.36, 1.923], [-1.923, 1.36, 1.923], [-17.309, 1.36, 1.923], [-13.462, 1.36, 1.923], [-9.616, 1.36, 1.923], [-3.846, 0.0, 1.923], [-19.232, 0.0, 1.923], [-15.386, 0.0, 1.923], [-11.539, 0.0, 1.923], [-7.693, 0.0, 1.923], [-3.846, 4.08, 3.846], [0.0, 4.08, 3.846], [-15.386, 4.08, 3.846], [-11.539, 4.08, 3.846], [-7.693, 4.08, 3.846], [-1.923, 2.72, 3.846], [-17.309, 2.72, 3.846], [-13.462, 2.72, 3.846], [-9.616, 2.72, 3.846], [-5.77, 2.72, 3.846], [-1.927, 1.375, 5.784], [-17.31, 1.375, 5.784], [-13.465, 1.352, 5.768], [-9.619, 1.336, 5.756], [-5.773, 1.352, 5.768], [-0.003, 0.019, 5.757], [-15.39, 0.004, 5.769], [-11.545, -0.018, 5.785], [-7.695, -0.018, 5.785], [-3.848, 0.004, 5.769], [-7.699, 4.029, 7.7], [-11.544, 4.03, 7.7], [-17.316, 2.762, 7.7], [-1.93, 2.761, 7.701], [-15.387, 4.093, 7.696], [-3.857, 4.093, 7.696], [-19.238, 4.127, 7.686], [-5.773, 2.696, 7.698], [-13.472, 2.697, 7.698], [-9.622, 2.662, 7.687], [-19.242, 0.137, 9.553], [-9.624, 1.205, 9.55], [-15.415, 0.041, 9.607], [-5.797, 1.302, 9.607], [-3.836, 0.038, 9.61], [-13.453, 1.305, 9.608], [-11.556, 5.311, 9.676], [-17.312, 1.473, 9.673], [-7.695, 5.309, 9.677], [-1.939, 1.472, 9.674], [-19.238, 4.411, 11.532], [-9.625, 2.365, 11.532], [-15.334, 4.247, 11.581], [-3.919, 4.24, 11.583], [-5.716, 2.529, 11.583], [-13.538, 2.536, 11.583], [-11.488, 3.962, 11.651], [-17.377, 2.814, 11.65], [-1.868, 2.813, 11.651], [-7.762, 3.958, 11.652], [-8.019, 0.728, 13.752], [-17.633, 0.608, 13.753], [-1.602, 0.608, 13.755], [-11.218, 0.726, 13.755], [-14.426, 0.668, 13.817], [-4.811, 0.667, 13.817], [-19.236, 3.282, 13.856], [-9.621, 3.491, 13.857], [-16.002, 3.326, 13.942], [-6.388, 3.448, 13.944], [-3.235, 3.327, 13.945], [-12.85, 3.446, 13.945], [-19.232, 1.504, 15.514], [-9.618, 5.268, 15.517], [-17.64, 4.258, 15.532], [-8.027, 2.513, 15.532], [-1.592, 4.257, 15.534], [-11.21, 2.514, 15.534], [-16.036, 1.523, 15.541], [-19.234, 5.155, 15.538], [-6.423, 5.249, 15.543], [-9.617, 1.616, 15.538], [-3.197, 1.521, 15.544], [-12.815, 5.25, 15.545], [-12.815, 1.586, 15.556], [-16.036, 5.186, 15.556], [-3.201, 5.186, 15.557], [-6.419, 1.585, 15.557], [-17.633, 2.425, 15.567], [-1.604, 2.424, 15.568], [-8.016, 4.347, 15.569], [-11.218, 4.347, 15.569], [-14.435, 4.308, 15.578], [-4.822, 2.464, 15.579], [-14.416, 2.465, 15.58], [-4.798, 4.306, 15.581], [-16.031, 3.376, 17.343], [-14.425, 0.672, 17.346], [-19.232, 3.36, 17.333], [-17.634, 0.644, 17.334], [-3.202, 3.372, 17.344], [-1.598, 0.642, 17.335], [-6.415, 3.403, 17.343], [-4.808, 0.668, 17.347], [-9.617, 3.419, 17.333], [-8.018, 0.696, 17.335], [-12.818, 3.407, 17.343], [-11.215, 0.698, 17.336], [-14.424, 4.296, 19.101], [-12.819, 1.584, 19.101], [-17.63, 4.28, 19.098], [-16.028, 1.567, 19.099], [-1.599, 4.276, 19.098], [-19.231, 1.556, 19.096], [-4.805, 4.288, 19.102], [-3.202, 1.56, 19.1], [-8.013, 4.306, 19.1], [-6.41, 1.578, 19.101], [-11.217, 4.309, 19.1], [-9.615, 1.59, 19.099], [-14.423, 2.488, 19.102], [-12.819, 5.216, 19.1], [-17.63, 2.47, 19.1], [-16.028, 5.198, 19.101], [-1.602, 2.467, 19.1], [-19.232, 5.186, 19.099], [-4.809, 2.48, 19.102], [-3.204, 5.192, 19.101], [-8.016, 2.496, 19.098], [-6.413, 5.209, 19.1], [-11.217, 2.5, 19.098], [-9.616, 5.22, 19.097], [-16.027, 3.392, 20.872], [-14.423, 0.679, 20.873], [-19.232, 3.378, 20.871], [-17.63, 0.664, 20.872], [-3.204, 3.378, 20.872], [-1.602, 0.657, 20.872], [-6.41, 3.392, 20.872], [-4.807, 0.664, 20.873], [-9.617, 3.405, 20.872], [-8.014, 0.679, 20.872], [-12.821, 3.405, 20.873], [-11.219, 0.687, 20.872], [-14.422, 4.308, 22.64], [-12.82, 1.592, 22.641], [-17.629, 4.29, 22.638], [-16.025, 1.58, 22.639], [-1.602, 4.278, 22.642], [-19.233, 1.562, 22.64], [-4.804, 4.282, 22.642], [-3.203, 1.558, 22.643], [-8.01, 4.298, 22.638], [-6.406, 1.569, 22.64], [-11.218, 4.312, 22.64], [-9.616, 1.587, 22.639], [-14.422, 2.498, 22.642], [-12.821, 5.223, 22.644], [-17.628, 2.482, 22.639], [-16.024, 5.211, 22.64], [-1.603, 2.468, 22.64], [-19.233, 5.194, 22.639], [-4.807, 2.472, 22.64], [-3.205, 5.188, 22.64], [-8.015, 2.49, 22.639], [-6.41, 5.201, 22.639], [-11.22, 2.502, 22.642], [-9.618, 5.218, 22.641], [-16.023, 3.407, 24.401], [-14.42, 0.701, 24.41], [-19.236, 3.375, 24.401], [-17.63, 0.671, 24.399], [-3.205, 3.363, 24.411], [-1.607, 0.644, 24.411], [-6.406, 3.38, 24.4], [-4.803, 0.648, 24.41], [-9.62, 3.412, 24.401], [-8.014, 0.677, 24.399], [-12.821, 3.425, 24.412], [-11.223, 0.704, 24.411]]}, "structure_relaxed_in_r2scan": {"lattice_angstrom": [[0.0, 5.44, 0.0], [-19.232, 0.0, 0.0], [0.617, -0.019, 41.681]], "species": ["B", "B", "B", "B", "B", "B", "B", "B", "B", "B", "B", "B", "B", "B", "B", "B", "B", "B", "B", "B", "B", "B", "B", "B", "Sc", "Sc", "Sc", "Sc", "Sc", "Sc", "Sc", "Sc", "Sc", "Sc", "Sc", "Sc", "Si", "Si", "Si", "Si", "Si", "Si", "Si", "Si", "Si", "Si", "Si", "Si", "Si", "Si", "Si", "Si", "Si", "Si", "Si", "Si", "Si", "Si", "Si", "Si", "Si", "Si", "Si", "Si", "Si", "Si", "Si", "Si", "Si", "Si", "Si", "Si", "Si", "Si", "Si", "Si", "Si", "Si", "Si", "Si", "Si", "Si", "Si", "Si", "Si", "Si", "Si", "Si", "Si", "Si", "Si", "Si", "Si", "Si", "Si", "Si", "Si", "Si", "Si", "Si", "Si", "Si", "Si", "Si", "Si", "Si", "Si", "Si", "Si", "Si", "Si", "Si", "Si", "Si", "Si", "Si", "Si", "Si", "Si", "Si", "Si", "Si", "Si", "Si", "Si", "Si", "Si", "Si", "Si", "Si", "Si", "Si", "Si", "Si", "Si", "Si", "Si", "Si", "Si", "Si", "Si", "Si", "Si", "Si", "Si", "Si", "Si", "Si", "Si", "Si", "Si", "Si", "Si", "Si", "Si", "Si", "Si", "Si", "Si", "Si", "Si", "Si", "Si", "Si", "Si", "Si", "Sc", "Sc", "Sc", "Sc", "Sc", "Sc", "Sc", "Sc", "Sc", "Sc", "Sc", "Sc", "B", "B", "B", "B", "B", "B", "B", "B", "B", "B", "B", "B", "B", "B", "B", "B", "B", "B", "B", "B", "B", "B", "B", "B", "Sc", "Sc", "Sc", "Sc", "Sc", "Sc", "Sc", "Sc", "Sc", "Sc", "Sc", "Sc", "B", "B", "B", "B", "B", "B", "B", "B", "B", "B", "B", "B", "B", "B", "B", "B", "B", "B", "B", "B", "B", "B", "B", "B", "Sc", "Sc", "Sc", "Sc", "Sc", "Sc", "Sc", "Sc", "Sc", "Sc", "Sc", "Sc", "B", "B", "B", "B", "B", "B", "B", "B", "B", "B", "B", "B", "B", "B", "B", "B", "B", "B", "B", "B", "B", "B", "B", "B", "Sc", "Sc", "Sc", "Sc", "Sc", "Sc", "Sc", "Sc", "Sc", "Sc", "Sc", "Sc"], "cartesian_positions_angstrom": [[-8.621, 4.33, -15.558], [-18.236, 2.489, -15.559], [-8.642, 2.494, -15.557], [-18.259, 4.325, -15.557], [-11.836, 4.361, -15.552], [-15.044, 4.359, -15.553], [-5.427, 2.46, -15.554], [-2.219, 2.458, -15.553], [-10.238, 1.614, -15.534], [-7.024, 5.21, -15.535], [-0.622, 5.205, -15.534], [-16.641, 1.609, -15.534], [-16.634, 5.261, -15.519], [-7.019, 1.558, -15.52], [-13.44, 1.636, -15.524], [-3.823, 5.183, -15.525], [-10.243, 5.265, -15.516], [-0.629, 1.554, -15.517], [-5.42, 4.288, -15.527], [-15.036, 2.531, -15.528], [-2.226, 4.285, -15.524], [-11.841, 2.534, -15.525], [-13.438, 5.277, -15.5], [-3.823, 1.542, -15.5], [-16.665, 3.459, -13.962], [-7.048, 3.36, -13.963], [-10.212, 3.464, -13.957], [-0.596, 3.354, -13.958], [-13.44, 3.5, -13.895], [-3.824, 3.318, -13.896], [-8.632, 0.692, -13.826], [-18.249, 0.688, -13.826], [-15.027, 0.734, -13.786], [-5.411, 0.646, -13.787], [-2.234, 0.642, -13.785], [-11.85, 0.738, -13.784], [-1.979, 2.815, -11.655], [-11.595, 4.0, -11.655], [-5.697, 2.812, -11.653], [-15.313, 4.004, -11.653], [-17.365, 2.578, -11.586], [-9.554, 2.563, -11.581], [-7.75, 4.237, -11.586], [-19.17, 4.252, -11.581], [-13.456, 2.41, -11.53], [-3.839, 4.406, -11.53], [-11.527, 5.327, -9.676], [-5.77, 1.479, -9.678], [-15.386, 5.332, -9.676], [-1.912, 1.483, -9.678], [-17.283, 1.325, -9.617], [-9.631, 1.317, -9.611], [-7.666, 0.046, -9.614], [-0.016, 0.054, -9.609], [-13.456, 1.226, -9.557], [-3.84, 0.144, -9.554], [-17.307, 2.706, -7.701], [-13.459, 2.674, -7.691], [-9.609, 2.703, -7.7], [-3.843, 4.13, -7.692], [-7.692, 4.099, -7.702], [-19.225, 4.101, -7.7], [-5.766, 2.762, -7.705], [-1.918, 2.765, -7.704], [-15.382, 4.043, -7.706], [-11.534, 4.04, -7.704], [-13.46, 1.343, -5.759], [-9.613, 1.356, -5.77], [-5.769, 1.376, -5.786], [-1.919, 1.377, -5.786], [-17.306, 1.357, -5.771], [-11.536, -0.014, -5.786], [-7.69, 0.005, -5.771], [-3.844, 0.019, -5.759], [0.003, 0.006, -5.769], [-15.385, -0.014, -5.786], [-11.539, 4.08, -3.846], [-7.693, 4.08, -3.846], [-3.846, 4.08, -3.846], [0.0, 4.08, -3.846], [-15.386, 4.08, -3.846], [-9.616, 2.72, -3.846], [-5.77, 2.72, -3.846], [-1.923, 2.72, -3.846], [-17.309, 2.72, -3.846], [-13.462, 2.72, -3.846], [-9.616, 1.36, -1.923], [-5.77, 1.36, -1.923], [-1.923, 1.36, -1.923], [-17.309, 1.36, -1.923], [-13.462, 1.36, -1.923], [-7.693, 0.0, -1.923], [-3.846, 0.0, -1.923], [-19.232, 0.0, -1.923], [-15.386, 0.0, -1.923], [-11.539, 0.0, -1.923], [-7.693, 4.08, 0.0], [-3.846, 4.08, 0.0], [0.0, 4.08, 0.0], [-15.386, 4.08, 0.0], [-11.539, 4.08, 0.0], [-5.77, 2.72, 0.0], [-1.923, 2.72, 0.0], [-17.309, 2.72, 0.0], [-13.462, 2.72, 0.0], [-9.616, 2.72, 0.0], [-5.77, 1.36, 1.923], [-1.923, 1.36, 1.923], [-17.309, 1.36, 1.923], [-13.462, 1.36, 1.923], [-9.616, 1.36, 1.923], [-3.846, 0.0, 1.923], [-19.232, 0.0, 1.923], [-15.386, 0.0, 1.923], [-11.539, 0.0, 1.923], [-7.693, 0.0, 1.923], [-3.846, 4.08, 3.846], [0.0, 4.08, 3.846], [-15.386, 4.08, 3.846], [-11.539, 4.08, 3.846], [-7.693, 4.08, 3.846], [-1.923, 2.72, 3.846], [-17.309, 2.72, 3.846], [-13.462, 2.72, 3.846], [-9.616, 2.72, 3.846], [-5.77, 2.72, 3.846], [-1.927, 1.373, 5.787], [-17.31, 1.374, 5.787], [-13.465, 1.354, 5.772], [-9.618, 1.34, 5.76], [-5.772, 1.353, 5.771], [-0.002, 0.016, 5.762], [-15.388, 0.002, 5.773], [-11.543, -0.018, 5.789], [-7.694, -0.018, 5.789], [-3.849, 0.001, 5.773], [-7.696, 4.035, 7.71], [-11.545, 4.036, 7.71], [-17.312, 2.756, 7.709], [-1.928, 2.755, 7.71], [-15.387, 4.094, 7.706], [-3.853, 4.093, 7.706], [-19.236, 4.124, 7.696], [-5.77, 2.697, 7.705], [-13.47, 2.698, 7.706], [-9.62, 2.667, 7.697], [-19.237, 0.132, 9.563], [-9.621, 1.217, 9.563], [-15.412, 0.04, 9.619], [-5.795, 1.31, 9.62], [-3.83, 0.037, 9.621], [-13.448, 1.313, 9.621], [-11.551, 5.32, 9.685], [-17.309, 1.472, 9.683], [-7.691, 5.318, 9.685], [-1.934, 1.47, 9.684], [-19.237, 4.391, 11.541], [-9.622, 2.395, 11.541], [-15.335, 4.235, 11.594], [-3.91, 4.229, 11.595], [-5.715, 2.553, 11.594], [-13.53, 2.558, 11.595], [-11.481, 3.989, 11.664], [-17.378, 2.799, 11.664], [-1.863, 2.798, 11.664], [-7.761, 3.987, 11.665], [-8.029, 0.716, 13.804], [-17.644, 0.625, 13.802], [-1.59, 0.624, 13.803], [-11.205, 0.716, 13.805], [-14.425, 0.671, 13.844], [-4.809, 0.67, 13.844], [-19.233, 3.3, 13.91], [-9.617, 3.48, 13.912], [-16.006, 3.338, 13.974], [-6.391, 3.442, 13.975], [-3.227, 3.338, 13.975], [-12.842, 3.441, 13.976], [-19.234, 1.523, 15.518], [-9.616, 5.257, 15.519], [-17.637, 4.267, 15.544], [-8.02, 2.513, 15.545], [-1.599, 4.266, 15.543], [-11.213, 2.513, 15.544], [-16.039, 1.537, 15.537], [-19.232, 5.163, 15.541], [-6.421, 5.242, 15.537], [-9.617, 1.617, 15.542], [-3.197, 1.536, 15.535], [-12.812, 5.243, 15.535], [-12.819, 1.592, 15.552], [-16.031, 5.188, 15.552], [-3.202, 5.187, 15.551], [-6.416, 1.591, 15.552], [-17.629, 2.44, 15.57], [-1.604, 2.439, 15.57], [-8.014, 4.34, 15.571], [-11.221, 4.34, 15.571], [-14.436, 4.308, 15.576], [-4.819, 2.471, 15.576], [-14.414, 2.473, 15.575], [-4.799, 4.307, 15.575], [-16.029, 3.375, 17.342], [-14.425, 0.672, 17.349], [-19.233, 3.359, 17.333], [-17.636, 0.646, 17.341], [-3.204, 3.372, 17.343], [-1.598, 0.644, 17.342], [-6.413, 3.404, 17.343], [-4.809, 0.668, 17.349], [-9.617, 3.42, 17.334], [-8.02, 0.694, 17.342], [-12.82, 3.408, 17.343], [-11.214, 0.696, 17.342], [-14.426, 4.296, 19.094], [-12.822, 1.586, 19.088], [-17.632, 4.28, 19.09], [-16.03, 1.569, 19.088], [-1.602, 4.277, 19.091], [-19.233, 1.559, 19.087], [-4.808, 4.289, 19.093], [-3.205, 1.563, 19.086], [-8.015, 4.304, 19.091], [-6.411, 1.58, 19.088], [-11.219, 4.308, 19.093], [-9.616, 1.591, 19.088], [-14.424, 2.491, 19.093], [-12.821, 5.216, 19.087], [-17.63, 2.475, 19.09], [-16.027, 5.2, 19.087], [-1.602, 2.472, 19.092], [-19.232, 5.189, 19.087], [-4.81, 2.483, 19.094], [-3.206, 5.194, 19.088], [-8.015, 2.5, 19.091], [-6.413, 5.21, 19.089], [-11.218, 2.503, 19.091], [-9.616, 5.22, 19.088], [-16.028, 3.39, 20.853], [-14.424, 0.678, 20.853], [-19.233, 3.377, 20.853], [-17.631, 0.662, 20.854], [-3.206, 3.377, 20.852], [-1.603, 0.655, 20.853], [-6.411, 3.39, 20.853], [-4.808, 0.663, 20.852], [-9.617, 3.403, 20.854], [-8.014, 0.678, 20.854], [-12.822, 3.403, 20.853], [-11.219, 0.685, 20.853], [-14.424, 4.305, 22.615], [-12.823, 1.591, 22.618], [-17.632, 4.289, 22.612], [-16.028, 1.58, 22.618], [-1.605, 4.277, 22.614], [-19.234, 1.563, 22.618], [-4.807, 4.281, 22.615], [-3.206, 1.56, 22.618], [-8.013, 4.297, 22.611], [-6.409, 1.57, 22.617], [-11.22, 4.309, 22.613], [-9.617, 1.586, 22.618], [-14.423, 2.5, 22.615], [-12.822, 5.221, 22.618], [-17.629, 2.483, 22.611], [-16.025, 5.21, 22.616], [-1.604, 2.472, 22.612], [-19.232, 5.194, 22.617], [-4.808, 2.476, 22.614], [-3.206, 5.189, 22.617], [-8.015, 2.492, 22.612], [-6.411, 5.201, 22.618], [-11.22, 2.504, 22.614], [-9.618, 5.217, 22.619], [-16.026, 3.404, 24.36], [-14.419, 0.694, 24.362], [-19.235, 3.371, 24.36], [-17.63, 0.667, 24.354], [-3.206, 3.359, 24.369], [-1.608, 0.644, 24.361], [-6.41, 3.376, 24.36], [-4.803, 0.647, 24.362], [-9.619, 3.409, 24.361], [-8.014, 0.674, 24.355], [-12.822, 3.421, 24.37], [-11.224, 0.697, 24.362]]}}, {"contact_face": "(0001)", "contact_strains_percent": [-0.1, -2.1], "area_angstrom2": 83.7, "formula": "B80Sc50Si104", "electron_barrier_eV": 0.47, "hole_barrier_eV": 0.65, "interface_energy_J_per_m2": 1.22, "k_mesh": [6, 2, 1], "largest_force_eV_per_angstrom": 0.066, "relaxation_settled": true, "thickest_mixed_layer_angstrom": 0.0, "contact_atoms": 130, "contact_atoms_over_3.6_angstrom_from_the_semiconductors": 110, "structure_from_the_learned_potential": {"lattice_angstrom": [[0.0, 5.44, 0.0], [-15.386, 0.0, 0.0], [-1.941, 2.705, 41.849]], "species": ["B", "B", "B", "B", "B", "B", "B", "B", "B", "B", "B", "B", "B", "B", "B", "B", "B", "B", "B", "B", "Sc", "Sc", "Sc", "Sc", "Sc", "Sc", "Sc", "Sc", "Sc", "Sc", "Si", "Si", "Si", "Si", "Si", "Si", "Si", "Si", "Si", "Si", "Si", "Si", "Si", "Si", "Si", "Si", "Si", "Si", "Si", "Si", "Si", "Si", "Si", "Si", "Si", "Si", "Si", "Si", "Si", "Si", "Si", "Si", "Si", "Si", "Si", "Si", "Si", "Si", "Si", "Si", "Si", "Si", "Si", "Si", "Si", "Si", "Si", "Si", "Si", "Si", "Si", "Si", "Si", "Si", "Si", "Si", "Si", "Si", "Si", "Si", "Si", "Si", "Si", "Si", "Si", "Si", "Si", "Si", "Si", "Si", "Si", "Si", "Si", "Si", "Si", "Si", "Si", "Si", "Si", "Si", "Si", "Si", "Si", "Si", "Si", "Si", "Si", "Si", "Si", "Si", "Si", "Si", "Si", "Si", "Si", "Si", "Si", "Si", "Si", "Si", "Si", "Si", "Si", "Si", "Sc", "Sc", "Sc", "Sc", "Sc", "Sc", "Sc", "Sc", "Sc", "Sc", "B", "B", "B", "B", "B", "B", "B", "B", "B", "B", "B", "B", "B", "B", "B", "B", "B", "B", "B", "B", "Sc", "Sc", "Sc", "Sc", "Sc", "Sc", "Sc", "Sc", "Sc", "Sc", "B", "B", "B", "B", "B", "B", "B", "B", "B", "B", "B", "B", "B", "B", "B", "B", "B", "B", "B", "B", "Sc", "Sc", "Sc", "Sc", "Sc", "Sc", "Sc", "Sc", "Sc", "Sc", "B", "B", "B", "B", "B", "B", "B", "B", "B", "B", "B", "B", "B", "B", "B", "B", "B", "B", "B", "B", "Sc", "Sc", "Sc", "Sc", "Sc", "Sc", "Sc", "Sc", "Sc", "Sc"], "cartesian_positions_angstrom": [[-0.581, 4.353, -15.612], [-12.886, 2.463, -15.611], [-9.814, 2.455, -15.602], [-6.741, 4.334, -15.603], [-3.653, 4.362, -15.602], [-6.726, 2.484, -15.601], [-0.594, 2.506, -15.587], [-12.874, 4.31, -15.588], [-8.282, 5.209, -15.581], [-14.426, 5.238, -15.584], [-5.187, 1.609, -15.578], [-14.427, 1.576, -15.582], [-11.347, 5.192, -15.577], [-2.122, 1.624, -15.576], [-9.819, 4.293, -15.572], [-3.65, 2.525, -15.569], [-5.19, 5.263, -15.569], [-8.278, 1.554, -15.567], [-2.123, 5.272, -15.56], [-11.346, 1.544, -15.559], [-14.428, 3.408, -13.988], [-8.259, 3.352, -13.939], [-5.209, 3.474, -13.934], [-2.102, 3.504, -13.874], [-11.365, 3.318, -13.873], [-6.732, 0.693, -13.814], [-0.588, 0.719, -13.797], [-12.877, 0.662, -13.794], [-9.818, 0.634, -13.761], [-3.648, 0.752, -13.757], [-9.642, 2.815, -11.653], [-3.804, 4.001, -11.654], [-13.359, 2.735, -11.643], [-0.081, 4.1, -11.641], [-7.614, 4.268, -11.578], [-5.827, 2.544, -11.574], [-1.912, 2.425, -11.541], [-11.523, 4.401, -11.539], [-9.602, 1.468, -9.677], [-3.845, 5.346, -9.679], [-13.468, 1.418, -9.674], [-15.366, 5.407, -9.669], [-7.7, 0.048, -9.599], [-5.747, 1.324, -9.597], [-1.924, 1.268, -9.557], [-11.524, 0.112, -9.553], [-13.46, 2.735, -7.711], [-15.376, 4.082, -7.711], [-9.607, 2.754, -7.7], [-5.764, 2.717, -7.692], [-1.916, 2.708, -7.688], [-7.685, 4.098, -7.692], [-11.534, 4.107, -7.687], [-3.842, 4.062, -7.701], [-13.46, 1.369, -5.783], [-9.614, 1.37, -5.783], [-5.766, 1.36, -5.769], [-1.917, 1.357, -5.765], [-11.539, 0.01, -5.76], [-7.691, 0.008, -5.765], [-3.843, -0.002, -5.779], [0.005, -0.001, -5.778], [-11.539, 4.08, -3.846], [-7.693, 4.08, -3.846], [-3.846, 4.08, -3.846], [0.0, 4.08, -3.846], [-9.616, 2.72, -3.846], [-5.77, 2.72, -3.846], [-1.923, 2.72, -3.846], [-13.462, 2.72, -3.846], [-9.616, 1.36, -1.923], [-5.77, 1.36, -1.923], [-1.923, 1.36, -1.923], [-13.462, 1.36, -1.923], [-7.693, 0.0, -1.923], [-3.846, 0.0, -1.923], [0.0, 0.0, -1.923], [-11.539, 0.0, -1.923], [-7.693, 4.08, 0.0], [-3.846, 4.08, 0.0], [0.0, 4.08, 0.0], [-11.539, 4.08, 0.0], [-5.77, 2.72, 0.0], [-1.923, 2.72, 0.0], [-13.462, 2.72, 0.0], [-9.616, 2.72, 0.0], [-5.77, 1.36, 1.923], [-1.923, 1.36, 1.923], [-13.462, 1.36, 1.923], [-9.616, 1.36, 1.923], [-3.846, 0.0, 1.923], [0.0, 0.0, 1.923], [-11.539, 0.0, 1.923], [-7.693, 0.0, 1.923], [-3.846, 4.08, 3.846], [0.0, 4.08, 3.846], [-11.539, 4.08, 3.846], [-7.693, 4.08, 3.846], [-1.923, 2.72, 3.846], [-13.462, 2.72, 3.846], [-9.616, 2.72, 3.846], [-5.77, 2.72, 3.846], [-1.927, 1.355, 5.767], [-13.464, 1.365, 5.78], [-9.618, 1.363, 5.779], [-5.775, 1.351, 5.762], [-0.004, 0.003, 5.766], [-11.541, 0.005, 5.762], [-7.699, -0.007, 5.781], [-3.851, -0.008, 5.781], [-11.545, 4.096, 7.685], [-15.393, 4.087, 7.689], [-3.851, 4.05, 7.699], [-5.778, 2.695, 7.687], [-13.472, 2.742, 7.7], [-1.93, 2.706, 7.692], [-7.702, 4.068, 7.709], [-9.621, 2.722, 7.709], [-11.56, 0.095, 9.554], [-5.771, 1.247, 9.551], [-15.383, 0.037, 9.594], [-1.949, 1.314, 9.598], [-9.613, 1.393, 9.664], [-7.716, 5.384, 9.671], [-3.85, 5.331, 9.678], [-13.48, 1.454, 9.675], [-11.548, 4.372, 11.536], [-5.779, 2.401, 11.535], [-0.077, 4.255, 11.57], [-1.862, 2.534, 11.575], [-9.722, 2.702, 11.634], [-7.614, 4.06, 11.636], [-3.893, 3.978, 11.651], [-13.441, 2.8, 11.65], [-4.072, 0.727, 13.757], [-13.288, 0.612, 13.758], [-7.131, 0.697, 13.792], [-10.227, 0.642, 13.797], [-0.986, 0.669, 13.814], [-5.617, 3.48, 13.875], [-11.74, 3.298, 13.876], [-14.849, 3.326, 13.934], [-2.511, 3.449, 13.94], [-8.68, 3.391, 13.987], [-11.758, 1.525, 15.551], [-5.598, 5.25, 15.553], [-14.825, 1.533, 15.56], [-2.531, 5.242, 15.562], [-13.286, 4.272, 15.562], [-4.071, 2.502, 15.562], [-5.597, 1.602, 15.569], [-11.76, 5.173, 15.571], [-8.676, 1.557, 15.575], [-2.532, 1.586, 15.573], [-8.679, 5.22, 15.576], [-14.825, 5.188, 15.574], [-7.127, 2.485, 15.579], [-10.229, 4.292, 15.579], [-0.977, 4.313, 15.595], [-0.993, 2.461, 15.595], [-13.291, 2.434, 15.595], [-4.065, 4.341, 15.595], [-7.136, 4.334, 15.603], [-10.219, 2.443, 15.604], [-13.291, 0.653, 17.368], [-11.755, 3.374, 17.369], [-0.984, 0.671, 17.37], [-14.829, 3.38, 17.37], [-4.062, 0.69, 17.368], [-2.524, 3.402, 17.37], [-7.136, 0.683, 17.371], [-5.599, 3.408, 17.369], [-10.218, 0.66, 17.371], [-8.677, 3.392, 17.375], [-11.753, 1.568, 19.14], [-10.214, 4.292, 19.141], [-14.829, 1.571, 19.14], [-13.29, 4.288, 19.139], [-2.521, 1.582, 19.141], [-0.982, 4.296, 19.14], [-5.598, 1.585, 19.142], [-4.06, 4.305, 19.141], [-8.675, 1.577, 19.142], [-7.136, 4.302, 19.142], [-11.753, 5.194, 19.143], [-10.215, 2.478, 19.143], [-14.83, 5.198, 19.142], [-13.292, 2.474, 19.142], [-2.522, 5.208, 19.14], [-0.984, 2.483, 19.141], [-5.598, 5.212, 19.141], [-4.06, 2.491, 19.14], [-8.676, 5.203, 19.143], [-7.136, 2.488, 19.142], [-13.292, 0.666, 20.923], [-11.753, 3.386, 20.923], [-0.983, 0.673, 20.923], [-14.83, 3.389, 20.922], [-4.06, 0.681, 20.924], [-2.522, 3.398, 20.922], [-7.137, 0.678, 20.924], [-5.599, 3.401, 20.923], [-10.215, 0.669, 20.924], [-8.676, 3.393, 20.924], [-11.752, 1.57, 22.702], [-10.214, 4.293, 22.702], [-14.828, 1.573, 22.7], [-13.29, 4.29, 22.701], [-2.52, 1.584, 22.699], [-0.981, 4.298, 22.7], [-5.597, 1.588, 22.7], [-4.059, 4.307, 22.699], [-8.675, 1.579, 22.702], [-7.136, 4.304, 22.701], [-11.752, 5.196, 22.701], [-10.214, 2.48, 22.701], [-14.829, 5.199, 22.7], [-13.29, 2.476, 22.699], [-2.522, 5.21, 22.701], [-0.983, 2.485, 22.7], [-5.598, 5.214, 22.703], [-4.06, 2.494, 22.702], [-8.674, 5.205, 22.702], [-7.136, 2.491, 22.702], [-13.29, 0.657, 24.478], [-11.754, 3.376, 24.481], [-0.982, 0.675, 24.472], [-14.827, 3.383, 24.477], [-4.061, 0.694, 24.478], [-2.524, 3.408, 24.477], [-7.135, 0.688, 24.478], [-5.597, 3.415, 24.481], [-10.216, 0.664, 24.477], [-8.676, 3.396, 24.48]]}, "structure_relaxed_in_r2scan": {"lattice_angstrom": [[0.0, 5.44, 0.0], [-15.386, 0.0, 0.0], [-1.942, 2.705, 41.789]], "species": ["B", "B", "B", "B", "B", "B", "B", "B", "B", "B", "B", "B", "B", "B", "B", "B", "B", "B", "B", "B", "Sc", "Sc", "Sc", "Sc", "Sc", "Sc", "Sc", "Sc", "Sc", "Sc", "Si", "Si", "Si", "Si", "Si", "Si", "Si", "Si", "Si", "Si", "Si", "Si", "Si", "Si", "Si", "Si", "Si", "Si", "Si", "Si", "Si", "Si", "Si", "Si", "Si", "Si", "Si", "Si", "Si", "Si", "Si", "Si", "Si", "Si", "Si", "Si", "Si", "Si", "Si", "Si", "Si", "Si", "Si", "Si", "Si", "Si", "Si", "Si", "Si", "Si", "Si", "Si", "Si", "Si", "Si", "Si", "Si", "Si", "Si", "Si", "Si", "Si", "Si", "Si", "Si", "Si", "Si", "Si", "Si", "Si", "Si", "Si", "Si", "Si", "Si", "Si", "Si", "Si", "Si", "Si", "Si", "Si", "Si", "Si", "Si", "Si", "Si", "Si", "Si", "Si", "Si", "Si", "Si", "Si", "Si", "Si", "Si", "Si", "Si", "Si", "Si", "Si", "Si", "Si", "Sc", "Sc", "Sc", "Sc", "Sc", "Sc", "Sc", "Sc", "Sc", "Sc", "B", "B", "B", "B", "B", "B", "B", "B", "B", "B", "B", "B", "B", "B", "B", "B", "B", "B", "B", "B", "Sc", "Sc", "Sc", "Sc", "Sc", "Sc", "Sc", "Sc", "Sc", "Sc", "B", "B", "B", "B", "B", "B", "B", "B", "B", "B", "B", "B", "B", "B", "B", "B", "B", "B", "B", "B", "Sc", "Sc", "Sc", "Sc", "Sc", "Sc", "Sc", "Sc", "Sc", "Sc", "B", "B", "B", "B", "B", "B", "B", "B", "B", "B", "B", "B", "B", "B", "B", "B", "B", "B", "B", "B", "Sc", "Sc", "Sc", "Sc", "Sc", "Sc", "Sc", "Sc", "Sc", "Sc"], "cartesian_positions_angstrom": [[-0.578, 4.343, -15.581], [-12.891, 2.471, -15.582], [-9.811, 2.463, -15.581], [-6.742, 4.329, -15.58], [-3.658, 4.352, -15.58], [-6.727, 2.487, -15.58], [-0.588, 2.503, -15.568], [-12.881, 4.311, -15.566], [-8.276, 5.207, -15.556], [-14.428, 5.231, -15.549], [-5.193, 1.609, -15.556], [-14.427, 1.583, -15.548], [-11.347, 5.193, -15.555], [-2.122, 1.621, -15.554], [-9.815, 4.295, -15.552], [-3.655, 2.52, -15.551], [-5.189, 5.252, -15.54], [-8.28, 1.564, -15.541], [-2.123, 5.257, -15.535], [-11.346, 1.558, -15.535], [-14.428, 3.406, -13.984], [-8.258, 3.352, -13.957], [-5.212, 3.465, -13.954], [-2.111, 3.491, -13.914], [-11.357, 3.323, -13.914], [-6.734, 0.688, -13.827], [-0.6, 0.706, -13.812], [-12.868, 0.668, -13.812], [-9.824, 0.643, -13.798], [-3.646, 0.733, -13.796], [-9.647, 2.794, -11.654], [-3.806, 4.016, -11.654], [-13.369, 2.72, -11.625], [-0.083, 4.099, -11.623], [-7.621, 4.248, -11.576], [-5.827, 2.555, -11.573], [-1.905, 2.451, -11.535], [-11.542, 4.365, -11.534], [-9.604, 1.459, -9.678], [-3.848, 5.349, -9.678], [-13.47, 1.407, -9.661], [-15.369, 5.407, -9.658], [-7.704, 0.043, -9.601], [-5.749, 1.323, -9.598], [-1.928, 1.269, -9.556], [-11.526, 0.103, -9.554], [-13.463, 2.731, -7.707], [-15.378, 4.079, -7.707], [-9.608, 2.748, -7.705], [-5.766, 2.714, -7.696], [-1.918, 2.707, -7.691], [-7.688, 4.095, -7.695], [-11.536, 4.101, -7.691], [-3.845, 4.061, -7.704], [-13.462, 1.366, -5.78], [-9.615, 1.369, -5.784], [-5.767, 1.36, -5.77], [-1.919, 1.358, -5.766], [-11.539, 0.007, -5.764], [-7.692, 0.006, -5.768], [-3.843, -0.004, -5.781], [0.003, -0.001, -5.778], [-11.539, 4.08, -3.846], [-7.693, 4.08, -3.846], [-3.846, 4.08, -3.846], [0.0, 4.08, -3.846], [-9.616, 2.72, -3.846], [-5.77, 2.72, -3.846], [-1.923, 2.72, -3.846], [-13.462, 2.72, -3.846], [-9.616, 1.36, -1.923], [-5.77, 1.36, -1.923], [-1.923, 1.36, -1.923], [-13.462, 1.36, -1.923], [-7.693, 0.0, -1.923], [-3.846, 0.0, -1.923], [0.0, 0.0, -1.923], [-11.539, 0.0, -1.923], [-7.693, 4.08, 0.0], [-3.846, 4.08, 0.0], [0.0, 4.08, 0.0], [-11.539, 4.08, 0.0], [-5.77, 2.72, 0.0], [-1.923, 2.72, 0.0], [-13.462, 2.72, 0.0], [-9.616, 2.72, 0.0], [-5.77, 1.36, 1.923], [-1.923, 1.36, 1.923], [-13.462, 1.36, 1.923], [-9.616, 1.36, 1.923], [-3.846, 0.0, 1.923], [0.0, 0.0, 1.923], [-11.539, 0.0, 1.923], [-7.693, 0.0, 1.923], [-3.846, 4.08, 3.846], [0.0, 4.08, 3.846], [-11.539, 4.08, 3.846], [-7.693, 4.08, 3.846], [-1.923, 2.72, 3.846], [-13.462, 2.72, 3.846], [-9.616, 2.72, 3.846], [-5.77, 2.72, 3.846], [-1.926, 1.357, 5.772], [-13.465, 1.366, 5.785], [-9.618, 1.363, 5.781], [-5.774, 1.355, 5.767], [-0.003, 0.001, 5.771], [-11.541, 0.002, 5.767], [-7.697, -0.006, 5.782], [-3.85, -0.008, 5.785], [-11.542, 4.095, 7.696], [-15.389, 4.089, 7.7], [-3.847, 4.055, 7.711], [-5.774, 2.7, 7.697], [-13.469, 2.74, 7.71], [-1.927, 2.707, 7.701], [-7.7, 4.071, 7.712], [-9.616, 2.722, 7.712], [-11.554, 0.091, 9.565], [-5.766, 1.258, 9.563], [-15.375, 0.038, 9.606], [-1.944, 1.321, 9.611], [-9.608, 1.393, 9.665], [-7.71, 5.392, 9.669], [-3.844, 5.341, 9.687], [-13.474, 1.453, 9.686], [-11.532, 4.348, 11.548], [-5.787, 2.436, 11.545], [-0.068, 4.248, 11.584], [-1.862, 2.554, 11.589], [-9.712, 2.697, 11.634], [-7.614, 4.08, 11.637], [-3.891, 4.006, 11.665], [-13.436, 2.786, 11.666], [-4.074, 0.717, 13.816], [-13.282, 0.627, 13.814], [-7.118, 0.692, 13.83], [-10.235, 0.655, 13.832], [-0.983, 0.672, 13.846], [-5.606, 3.476, 13.93], [-11.746, 3.309, 13.932], [-14.847, 3.334, 13.969], [-2.508, 3.446, 13.974], [-8.678, 3.395, 14.0], [-11.759, 1.543, 15.553], [-5.595, 5.242, 15.553], [-14.825, 1.548, 15.559], [-2.528, 5.235, 15.56], [-13.291, 4.279, 15.568], [-4.064, 2.505, 15.57], [-5.598, 1.607, 15.573], [-11.756, 5.178, 15.572], [-8.678, 1.57, 15.568], [-2.526, 1.592, 15.574], [-8.676, 5.217, 15.566], [-14.827, 5.19, 15.574], [-7.13, 2.49, 15.585], [-10.224, 4.296, 15.586], [-0.977, 4.312, 15.597], [-0.991, 2.471, 15.598], [-13.293, 2.448, 15.598], [-4.061, 4.336, 15.599], [-7.14, 4.328, 15.6], [-10.213, 2.457, 15.599], [-13.292, 0.654, 17.375], [-11.754, 3.373, 17.374], [-0.984, 0.672, 17.376], [-14.83, 3.38, 17.375], [-4.063, 0.691, 17.375], [-2.523, 3.404, 17.376], [-7.135, 0.685, 17.375], [-5.6, 3.411, 17.374], [-10.219, 0.66, 17.375], [-8.677, 3.392, 17.376], [-11.754, 1.572, 19.133], [-10.216, 4.294, 19.136], [-14.831, 1.576, 19.131], [-13.293, 4.291, 19.134], [-2.522, 1.586, 19.133], [-0.983, 4.299, 19.137], [-5.6, 1.589, 19.134], [-4.061, 4.308, 19.138], [-8.677, 1.582, 19.131], [-7.138, 4.305, 19.138], [-11.753, 5.195, 19.133], [-10.215, 2.48, 19.137], [-14.831, 5.198, 19.132], [-13.292, 2.476, 19.137], [-2.523, 5.208, 19.131], [-0.984, 2.485, 19.137], [-5.599, 5.212, 19.133], [-4.061, 2.493, 19.134], [-8.676, 5.203, 19.13], [-7.138, 2.49, 19.135], [-13.292, 0.664, 20.904], [-11.754, 3.384, 20.909], [-0.984, 0.672, 20.905], [-14.83, 3.388, 20.909], [-4.061, 0.681, 20.905], [-2.522, 3.396, 20.909], [-7.138, 0.677, 20.905], [-5.599, 3.401, 20.91], [-10.215, 0.668, 20.904], [-8.676, 3.392, 20.909], [-11.754, 1.572, 22.678], [-10.215, 4.296, 22.682], [-14.831, 1.575, 22.677], [-13.292, 4.292, 22.68], [-2.522, 1.585, 22.675], [-0.983, 4.302, 22.682], [-5.6, 1.589, 22.676], [-4.061, 4.31, 22.68], [-8.677, 1.58, 22.676], [-7.138, 4.307, 22.68], [-11.753, 5.196, 22.675], [-10.214, 2.479, 22.68], [-14.831, 5.199, 22.675], [-13.292, 2.476, 22.679], [-2.522, 5.21, 22.677], [-0.984, 2.483, 22.682], [-5.599, 5.214, 22.678], [-4.061, 2.493, 22.68], [-8.676, 5.205, 22.675], [-7.137, 2.489, 22.682], [-13.292, 0.654, 24.437], [-11.755, 3.374, 24.436], [-0.984, 0.672, 24.435], [-14.827, 3.38, 24.436], [-4.061, 0.692, 24.438], [-2.525, 3.404, 24.436], [-7.137, 0.685, 24.436], [-5.598, 3.411, 24.437], [-10.216, 0.661, 24.436], [-8.676, 3.393, 24.436]]}}, {"contact_face": "(0001)", "contact_strains_percent": [2.0, -0.1], "area_angstrom2": 104.6, "formula": "B96Sc60Si130", "electron_barrier_eV": 0.52, "hole_barrier_eV": 0.59, "interface_energy_J_per_m2": 1.21, "k_mesh": [4, 2, 1], "largest_force_eV_per_angstrom": 0.109, "relaxation_settled": true, "thickest_mixed_layer_angstrom": 0.0, "contact_atoms": 156, "contact_atoms_over_3.6_angstrom_from_the_semiconductors": 132, "structure_from_the_learned_potential": {"lattice_angstrom": [[-7.693, 5.44, 0.0], [-3.846, -10.879, 0.0], [-1.298, 3.6, 41.706]], "species": ["B", "B", "B", "B", "B", "B", "B", "B", "B", "B", "B", "B", "B", "B", "B", "B", "B", "B", "B", "B", "B", "B", "B", "B", "Sc", "Sc", "Sc", "Sc", "Sc", "Sc", "Sc", "Sc", "Sc", "Sc", "Sc", "Sc", "Si", "Si", "Si", "Si", "Si", "Si", "Si", "Si", "Si", "Si", "Si", "Si", "Si", "Si", "Si", "Si", "Si", "Si", "Si", "Si", "Si", "Si", "Si", "Si", "Si", "Si", "Si", "Si", "Si", "Si", "Si", "Si", "Si", "Si", "Si", "Si", "Si", "Si", "Si", "Si", "Si", "Si", "Si", "Si", "Si", "Si", "Si", "Si", "Si", "Si", "Si", "Si", "Si", "Si", "Si", "Si", "Si", "Si", "Si", "Si", "Si", "Si", "Si", "Si", "Si", "Si", "Si", "Si", "Si", "Si", "Si", "Si", "Si", "Si", "Si", "Si", "Si", "Si", "Si", "Si", "Si", "Si", "Si", "Si", "Si", "Si", "Si", "Si", "Si", "Si", "Si", "Si", "Si", "Si", "Si", "Si", "Si", "Si", "Si", "Si", "Si", "Si", "Si", "Si", "Si", "Si", "Si", "Si", "Si", "Si", "Si", "Si", "Si", "Si", "Si", "Si", "Si", "Si", "Si", "Si", "Si", "Si", "Si", "Si", "Si", "Si", "Si", "Si", "Si", "Si", "Sc", "Sc", "Sc", "Sc", "Sc", "Sc", "Sc", "Sc", "Sc", "Sc", "Sc", "Sc", "B", "B", "B", "B", "B", "B", "B", "B", "B", "B", "B", "B", "B", "B", "B", "B", "B", "B", "B", "B", "B", "B", "B", "B", "Sc", "Sc", "Sc", "Sc", "Sc", "Sc", "Sc", "Sc", "Sc", "Sc", "Sc", "Sc", "B", "B", "B", "B", "B", "B", "B", "B", "B", "B", "B", "B", "B", "B", "B", "B", "B", "B", "B", "B", "B", "B", "B", "B", "Sc", "Sc", "Sc", "Sc", "Sc", "Sc", "Sc", "Sc", "Sc", "Sc", "Sc", "Sc", "B", "B", "B", "B", "B", "B", "B", "B", "B", "B", "B", "B", "B", "B", "B", "B", "B", "B", "B", "B", "B", "B", "B", "B", "Sc", "Sc", "Sc", "Sc", "Sc", "Sc", "Sc", "Sc", "Sc", "Sc", "Sc", "Sc"], "cartesian_positions_angstrom": [[-4.835, -6.193, -15.562], [-8.592, 2.114, -15.56], [-7.094, -1.196, -15.557], [-6.334, -2.882, -15.558], [-6.668, -6.038, -15.549], [-6.758, 1.959, -15.545], [-9.969, -2.584, -15.544], [-4.552, -3.031, -15.543], [-3.457, -1.494, -15.543], [-8.875, -1.048, -15.544], [-7.738, -7.554, -15.534], [-1.941, -4.83, -15.542], [-3.793, -4.688, -15.543], [-5.689, 3.474, -15.534], [-1.663, -1.657, -15.529], [-4.071, -7.862, -15.529], [-9.244, -4.229, -15.523], [-4.182, 0.151, -15.522], [-6.02, 0.321, -15.524], [-7.407, -4.399, -15.524], [-10.312, -5.737, -15.514], [-5.154, -9.376, -15.511], [-0.58, -0.142, -15.514], [-3.116, 1.658, -15.512], [-2.779, -3.162, -13.894], [-2.957, -6.353, -13.894], [-5.891, -7.632, -13.86], [-5.329, -1.353, -13.861], [-7.54, 3.56, -13.859], [-8.099, -2.72, -13.857], [-8.543, -5.885, -13.838], [-4.883, 1.812, -13.831], [-7.834, 0.54, -13.79], [-5.593, -4.611, -13.79], [-3.385, -9.507, -13.726], [-2.346, -0.006, -13.724], [-9.652, -2.734, -11.624], [-3.784, -1.319, -11.625], [-5.767, -2.797, -11.608], [-7.664, -1.267, -11.608], [-5.928, 2.91, -11.586], [-7.506, -6.974, -11.582], [-1.625, -2.548, -11.574], [-4.113, -6.946, -11.575], [-7.64, 4.606, -11.476], [-5.791, -8.663, -11.471], [-1.901, -4.042, -9.722], [-3.852, -5.46, -9.717], [-5.775, 1.431, -9.699], [-7.67, -5.495, -9.695], [-7.677, 0.036, -9.664], [-5.768, -4.1, -9.663], [-9.556, -4.023, -9.63], [-3.89, -0.04, -9.627], [-11.484, -5.332, -9.406], [-1.961, 1.268, -9.405], [-1.936, -2.739, -7.734], [-3.82, -6.769, -7.73], [-5.787, -2.747, -7.712], [-7.663, -1.319, -7.712], [-5.744, 2.698, -7.701], [-7.705, -6.767, -7.7], [-9.572, -2.68, -7.7], [-3.876, -1.389, -7.7], [-5.776, -8.1, -7.637], [-7.672, 4.031, -7.64], [-5.773, -4.085, -5.772], [-5.752, 1.354, -5.768], [-1.922, -4.075, -5.782], [-5.767, -9.518, -5.758], [-9.614, -4.061, -5.78], [-3.841, -0.013, -5.778], [-7.704, -5.428, -5.765], [0.006, 0.003, -5.758], [-3.841, -5.438, -5.778], [-7.683, 0.012, -5.77], [-3.846, -1.36, -3.846], [-7.693, -6.8, -3.846], [-7.693, 4.08, -3.846], [-3.846, -6.8, -3.846], [-7.693, -1.36, -3.846], [-5.77, -8.159, -3.846], [-5.77, -2.72, -3.846], [-9.616, -2.72, -3.846], [-1.923, -2.72, -3.846], [-5.77, 2.72, -3.846], [-5.77, -9.519, -1.923], [-5.77, -4.08, -1.923], [-9.616, -4.08, -1.923], [-1.923, -4.08, -1.923], [-5.77, 1.36, -1.923], [-3.846, -5.44, -1.923], [-3.846, 0.0, -1.923], [-7.693, 0.0, -1.923], [0.0, 0.0, -1.923], [-7.693, -5.44, -1.923], [-3.846, -6.8, 0.0], [-3.846, -1.36, 0.0], [-7.693, -1.36, 0.0], [-7.693, 4.08, 0.0], [-7.693, -6.8, 0.0], [-1.923, -2.72, 0.0], [-5.77, -8.159, 0.0], [-5.77, 2.72, 0.0], [-9.616, -2.72, 0.0], [-5.77, -2.72, 0.0], [-1.923, -4.08, 1.923], [-5.77, -9.519, 1.923], [-5.77, 1.36, 1.923], [-9.616, -4.08, 1.923], [-5.77, -4.08, 1.923], [0.0, 0.0, 1.923], [-3.846, -5.44, 1.923], [-7.693, -5.44, 1.923], [-7.693, 0.0, 1.923], [-3.846, 0.0, 1.923], [-7.693, 4.08, 3.846], [-3.846, -6.8, 3.846], [-7.693, -6.8, 3.846], [-7.693, -1.36, 3.846], [-3.846, -1.36, 3.846], [-9.616, -2.72, 3.846], [-1.923, -2.72, 3.846], [-5.77, -2.72, 3.846], [-5.77, 2.72, 3.846], [-5.77, -8.159, 3.846], [-9.62, -4.083, 5.757], [-1.934, -4.091, 5.77], [-5.774, -4.066, 5.778], [-5.776, 1.36, 5.78], [-5.759, -9.531, 5.766], [-7.694, -0.004, 5.781], [-0.001, -0.018, 5.78], [-3.844, 0.007, 5.772], [-7.693, -5.442, 5.76], [-3.864, -5.434, 5.768], [-7.685, -6.859, 7.64], [-9.635, -2.672, 7.64], [-7.735, 4.039, 7.698], [-5.74, -2.693, 7.704], [-3.872, -6.779, 7.7], [-5.757, -8.194, 7.702], [-3.83, -1.332, 7.712], [-1.953, -2.757, 7.711], [-7.679, -1.34, 7.732], [-5.794, 2.689, 7.734], [-9.671, -4.191, 9.404], [-7.656, -5.35, 9.411], [-0.06, -0.058, 9.628], [-5.728, -4.042, 9.632], [-1.941, -4.114, 9.66], [-3.848, 0.018, 9.666], [-3.84, -5.512, 9.697], [-5.792, -9.467, 9.698], [-7.718, -0.034, 9.719], [-5.764, 1.38, 9.72], [-9.661, -3.248, 11.472], [-7.658, -6.302, 11.479], [-7.986, -1.527, 11.571], [-5.495, 2.869, 11.573], [-3.675, -6.994, 11.583], [-5.944, -7.995, 11.587], [-3.848, -1.295, 11.607], [-1.946, -2.821, 11.609], [-7.655, 4.096, 11.623], [-5.835, -2.756, 11.625], [-10.06, -5.478, 13.725], [-7.25, -4.102, 13.729], [-1.767, -4.645, 13.79], [-4.006, 0.507, 13.796], [-4.903, -9.101, 13.836], [-4.714, -5.92, 13.844], [-4.271, -2.755, 13.856], [-7.557, -7.353, 13.863], [-9.756, -2.224, 13.866], [-1.499, -1.385, 13.866], [-6.82, -0.947, 13.892], [-6.644, 2.246, 13.898], [-10.826, -3.814, 15.51], [-9.018, -3.968, 15.51], [-8.291, -5.613, 15.511], [-6.483, -5.768, 15.513], [-3.577, -4.43, 15.521], [-2.192, 0.29, 15.522], [-5.415, -4.26, 15.52], [-0.352, 0.12, 15.52], [-7.934, -2.454, 15.524], [-5.527, 3.752, 15.527], [-5.708, -7.438, 15.531], [-7.657, 0.719, 15.54], [-3.909, -7.586, 15.532], [-5.805, 0.578, 15.54], [-5.046, -1.08, 15.54], [-7.321, 3.915, 15.539], [-8.417, 2.376, 15.542], [-6.14, -2.616, 15.542], [-2.93, 1.928, 15.546], [-2.839, -6.069, 15.547], [-3.266, -1.227, 15.555], [-2.505, -2.915, 15.555], [-4.763, 2.083, 15.558], [-8.699, -0.784, 15.559], [-7.535, -7.275, 17.319], [-10.096, -5.463, 17.315], [-6.573, 2.241, 17.326], [-6.889, -0.936, 17.325], [-7.212, -4.111, 17.315], [-4.963, -9.092, 17.319], [-1.441, -1.384, 17.326], [-1.766, -4.563, 17.329], [-9.773, -2.299, 17.319], [-4.003, 0.429, 17.329], [-4.328, -2.75, 17.326], [-4.652, -5.922, 17.319], [-2.936, 1.936, 19.082], [-5.502, 3.748, 19.081], [-5.822, 0.574, 19.082], [-6.143, -2.601, 19.083], [-6.464, -5.773, 19.08], [-0.371, 0.121, 19.081], [-8.387, 2.387, 19.084], [-8.707, -0.789, 19.083], [-9.026, -3.96, 19.08], [-3.257, -1.24, 19.085], [-3.58, -4.415, 19.082], [-3.898, -7.586, 19.081], [-5.714, -7.431, 19.081], [-8.278, -5.618, 19.08], [-4.751, 2.091, 19.083], [-5.071, -1.085, 19.084], [-5.394, -4.259, 19.081], [-10.84, -3.804, 19.08], [-7.316, 3.903, 19.083], [-7.636, 0.728, 19.082], [-7.956, -2.446, 19.081], [-2.185, 0.277, 19.081], [-2.508, -2.898, 19.085], [-2.829, -6.074, 19.082], [-7.531, -7.277, 20.854], [-10.095, -5.464, 20.855], [-6.57, 2.242, 20.854], [-6.891, -0.934, 20.854], [-7.211, -4.106, 20.854], [-4.967, -9.09, 20.854], [-1.441, -1.384, 20.854], [-1.763, -4.56, 20.854], [-9.776, -2.293, 20.854], [-4.005, 0.429, 20.854], [-4.327, -2.746, 20.855], [-4.648, -5.92, 20.854], [-2.937, 1.937, 22.624], [-5.5, 3.75, 22.624], [-5.822, 0.575, 22.621], [-6.143, -2.6, 22.622], [-6.462, -5.772, 22.624], [-0.372, 0.124, 22.623], [-8.386, 2.388, 22.62], [-8.708, -0.787, 22.623], [-9.026, -3.958, 22.624], [-3.258, -1.237, 22.622], [-3.578, -4.413, 22.622], [-3.9, -7.585, 22.625], [-5.714, -7.429, 22.624], [-8.276, -5.616, 22.625], [-4.751, 2.092, 22.622], [-5.071, -1.083, 22.622], [-5.392, -4.258, 22.624], [-10.842, -3.803, 22.624], [-7.313, 3.906, 22.623], [-7.636, 0.731, 22.62], [-7.957, -2.446, 22.623], [-2.186, 0.279, 22.622], [-2.506, -2.896, 22.621], [-2.829, -6.071, 22.624], [-7.531, -7.272, 24.395], [-10.092, -5.462, 24.39], [-6.569, 2.246, 24.382], [-6.895, -0.933, 24.38], [-7.208, -4.109, 24.39], [-4.97, -9.084, 24.39], [-1.438, -1.381, 24.38], [-1.763, -4.56, 24.382], [-9.78, -2.291, 24.391], [-4.008, 0.432, 24.383], [-4.324, -2.745, 24.383], [-4.648, -5.92, 24.394]]}, "structure_relaxed_in_r2scan": {"lattice_angstrom": [[-7.693, 5.44, 0.0], [-3.846, -10.879, 0.0], [-1.297, 3.597, 41.656]], "species": ["B", "B", "B", "B", "B", "B", "B", "B", "B", "B", "B", "B", "B", "B", "B", "B", "B", "B", "B", "B", "B", "B", "B", "B", "Sc", "Sc", "Sc", "Sc", "Sc", "Sc", "Sc", "Sc", "Sc", "Sc", "Sc", "Sc", "Si", "Si", "Si", "Si", "Si", "Si", "Si", "Si", "Si", "Si", "Si", "Si", "Si", "Si", "Si", "Si", "Si", "Si", "Si", "Si", "Si", "Si", "Si", "Si", "Si", "Si", "Si", "Si", "Si", "Si", "Si", "Si", "Si", "Si", "Si", "Si", "Si", "Si", "Si", "Si", "Si", "Si", "Si", "Si", "Si", "Si", "Si", "Si", "Si", "Si", "Si", "Si", "Si", "Si", "Si", "Si", "Si", "Si", "Si", "Si", "Si", "Si", "Si", "Si", "Si", "Si", "Si", "Si", "Si", "Si", "Si", "Si", "Si", "Si", "Si", "Si", "Si", "Si", "Si", "Si", "Si", "Si", "Si", "Si", "Si", "Si", "Si", "Si", "Si", "Si", "Si", "Si", "Si", "Si", "Si", "Si", "Si", "Si", "Si", "Si", "Si", "Si", "Si", "Si", "Si", "Si", "Si", "Si", "Si", "Si", "Si", "Si", "Si", "Si", "Si", "Si", "Si", "Si", "Si", "Si", "Si", "Si", "Si", "Si", "Si", "Si", "Si", "Si", "Si", "Si", "Sc", "Sc", "Sc", "Sc", "Sc", "Sc", "Sc", "Sc", "Sc", "Sc", "Sc", "Sc", "B", "B", "B", "B", "B", "B", "B", "B", "B", "B", "B", "B", "B", "B", "B", "B", "B", "B", "B", "B", "B", "B", "B", "B", "Sc", "Sc", "Sc", "Sc", "Sc", "Sc", "Sc", "Sc", "Sc", "Sc", "Sc", "Sc", "B", "B", "B", "B", "B", "B", "B", "B", "B", "B", "B", "B", "B", "B", "B", "B", "B", "B", "B", "B", "B", "B", "B", "B", "Sc", "Sc", "Sc", "Sc", "Sc", "Sc", "Sc", "Sc", "Sc", "Sc", "Sc", "Sc", "B", "B", "B", "B", "B", "B", "B", "B", "B", "B", "B", "B", "B", "B", "B", "B", "B", "B", "B", "B", "B", "B", "B", "B", "Sc", "Sc", "Sc", "Sc", "Sc", "Sc", "Sc", "Sc", "Sc", "Sc", "Sc", "Sc"], "cartesian_positions_angstrom": [[-4.838, -6.198, -15.541], [-8.592, 2.124, -15.542], [-7.087, -1.204, -15.541], [-6.345, -2.87, -15.54], [-6.659, -6.039, -15.537], [-6.773, 1.966, -15.538], [-9.966, -2.58, -15.526], [-4.543, -3.026, -15.527], [-3.466, -1.495, -15.527], [-8.888, -1.048, -15.528], [-7.727, -7.553, -15.528], [-1.959, -4.83, -15.516], [-3.78, -4.685, -15.517], [-5.704, 3.479, -15.527], [-1.656, -1.651, -15.508], [-4.083, -7.862, -15.506], [-9.23, -4.226, -15.517], [-4.202, 0.152, -15.516], [-6.02, 0.314, -15.505], [-7.413, -4.388, -15.506], [-10.313, -5.737, -15.506], [-5.162, -9.373, -15.508], [-0.578, -0.14, -15.508], [-3.118, 1.663, -15.506], [-2.768, -3.152, -13.902], [-2.971, -6.362, -13.901], [-5.9, -7.647, -13.892], [-5.312, -1.36, -13.879], [-7.532, 3.574, -13.892], [-8.118, -2.713, -13.878], [-8.519, -5.908, -13.872], [-4.915, 1.834, -13.873], [-7.836, 0.524, -13.837], [-5.597, -4.596, -13.837], [-3.363, -9.522, -13.776], [-2.377, 0.009, -13.776], [-9.665, -2.713, -11.617], [-3.774, -1.36, -11.616], [-5.771, -2.805, -11.617], [-7.67, -1.267, -11.616], [-5.928, 2.897, -11.586], [-7.51, -6.968, -11.585], [-1.629, -2.608, -11.565], [-4.117, -6.9, -11.567], [-7.651, 4.567, -11.48], [-5.786, -8.637, -11.479], [-1.893, -4.061, -9.696], [-3.858, -5.451, -9.694], [-5.773, 1.413, -9.703], [-7.672, -5.484, -9.702], [-7.675, 0.016, -9.649], [-5.77, -4.089, -9.65], [-9.566, -4.023, -9.638], [-3.881, -0.051, -9.637], [-11.491, -5.344, -9.417], [-1.956, 1.269, -9.418], [-1.938, -2.739, -7.727], [-3.821, -6.777, -7.726], [-5.785, -2.745, -7.702], [-7.666, -1.331, -7.702], [-5.741, 2.689, -7.708], [-7.71, -6.765, -7.708], [-9.574, -2.69, -7.701], [-3.876, -1.385, -7.7], [-5.782, -8.103, -7.647], [-7.67, 4.026, -7.647], [-5.774, -4.089, -5.771], [-5.754, 1.355, -5.768], [-1.922, -4.075, -5.779], [-5.769, -9.517, -5.762], [-9.615, -4.065, -5.779], [-3.842, -0.012, -5.778], [-7.703, -5.432, -5.768], [0.006, -0.0, -5.762], [-3.84, -5.441, -5.779], [-7.682, 0.012, -5.77], [-3.846, -1.36, -3.846], [-7.693, -6.8, -3.846], [-7.693, 4.08, -3.846], [-3.846, -6.8, -3.846], [-7.693, -1.36, -3.846], [-5.77, -8.159, -3.846], [-5.77, -2.72, -3.846], [-9.616, -2.72, -3.846], [-1.923, -2.72, -3.846], [-5.77, 2.72, -3.846], [-5.77, -9.519, -1.923], [-5.77, -4.08, -1.923], [-9.616, -4.08, -1.923], [-1.923, -4.08, -1.923], [-5.77, 1.36, -1.923], [-3.846, -5.44, -1.923], [-3.846, 0.0, -1.923], [-7.693, 0.0, -1.923], [0.0, 0.0, -1.923], [-7.693, -5.44, -1.923], [-3.846, -6.8, 0.0], [-3.846, -1.36, 0.0], [-7.693, -1.36, 0.0], [-7.693, 4.08, 0.0], [-7.693, -6.8, 0.0], [-1.923, -2.72, 0.0], [-5.77, -8.159, 0.0], [-5.77, 2.72, 0.0], [-9.616, -2.72, 0.0], [-5.77, -2.72, 0.0], [-1.923, -4.08, 1.923], [-5.77, -9.519, 1.923], [-5.77, 1.36, 1.923], [-9.616, -4.08, 1.923], [-5.77, -4.08, 1.923], [0.0, 0.0, 1.923], [-3.846, -5.44, 1.923], [-7.693, -5.44, 1.923], [-7.693, 0.0, 1.923], [-3.846, 0.0, 1.923], [-7.693, 4.08, 3.846], [-3.846, -6.8, 3.846], [-7.693, -6.8, 3.846], [-7.693, -1.36, 3.846], [-3.846, -1.36, 3.846], [-9.616, -2.72, 3.846], [-1.923, -2.72, 3.846], [-5.77, -2.72, 3.846], [-5.77, 2.72, 3.846], [-5.77, -8.159, 3.846], [-9.622, -4.08, 5.764], [-1.931, -4.093, 5.771], [-5.774, -4.069, 5.78], [-5.774, 1.361, 5.78], [-5.759, -9.528, 5.77], [-7.691, -0.007, 5.782], [-0.001, -0.016, 5.781], [-3.841, 0.006, 5.775], [-7.694, -5.444, 5.766], [-3.861, -5.436, 5.771], [-7.678, -6.859, 7.652], [-9.638, -2.671, 7.652], [-7.73, 4.048, 7.704], [-5.737, -2.699, 7.706], [-3.873, -6.772, 7.712], [-5.75, -8.198, 7.713], [-3.828, -1.337, 7.709], [-1.947, -2.751, 7.705], [-7.676, -1.345, 7.731], [-5.792, 2.693, 7.732], [-9.66, -4.181, 9.424], [-7.656, -5.356, 9.429], [-0.046, -0.062, 9.645], [-5.732, -4.034, 9.644], [-1.935, -4.098, 9.652], [-3.841, 0.005, 9.661], [-3.836, -5.494, 9.707], [-5.785, -9.477, 9.71], [-7.717, -0.022, 9.7], [-5.752, 1.37, 9.703], [-9.645, -3.21, 11.486], [-7.663, -6.332, 11.492], [-7.975, -1.471, 11.575], [-5.494, 2.819, 11.578], [-3.674, -6.976, 11.594], [-5.935, -7.998, 11.599], [-3.838, -1.286, 11.629], [-1.938, -2.824, 11.626], [-7.639, 4.07, 11.627], [-5.836, -2.727, 11.627], [-10.084, -5.459, 13.791], [-7.223, -4.111, 13.794], [-1.766, -4.626, 13.85], [-4.004, 0.492, 13.858], [-4.932, -9.075, 13.89], [-4.688, -5.937, 13.89], [-4.29, -2.742, 13.894], [-7.548, -7.335, 13.906], [-9.762, -2.236, 13.907], [-1.483, -1.39, 13.895], [-6.834, -0.952, 13.919], [-6.628, 2.259, 13.918], [-10.827, -3.806, 15.523], [-9.024, -3.963, 15.524], [-8.286, -5.61, 15.526], [-6.484, -5.768, 15.524], [-3.581, -4.417, 15.522], [-2.187, 0.284, 15.523], [-5.399, -4.255, 15.532], [-0.371, 0.123, 15.536], [-7.946, -2.451, 15.526], [-5.517, 3.759, 15.524], [-5.721, -7.429, 15.546], [-7.642, 0.727, 15.533], [-3.896, -7.582, 15.543], [-5.822, 0.581, 15.535], [-5.059, -1.078, 15.546], [-7.328, 3.916, 15.543], [-8.405, 2.384, 15.543], [-6.134, -2.608, 15.544], [-2.942, 1.938, 15.555], [-2.828, -6.069, 15.554], [-3.256, -1.235, 15.558], [-2.514, -2.9, 15.558], [-4.762, 2.095, 15.559], [-8.702, -0.787, 15.558], [-7.536, -7.276, 17.333], [-10.096, -5.466, 17.325], [-6.578, 2.244, 17.328], [-6.885, -0.937, 17.327], [-7.214, -4.108, 17.324], [-4.961, -9.095, 17.32], [-1.444, -1.385, 17.333], [-1.764, -4.566, 17.334], [-9.772, -2.297, 17.332], [-4.006, 0.432, 17.335], [-4.325, -2.749, 17.334], [-4.654, -5.917, 17.321], [-2.938, 1.934, 19.078], [-5.506, 3.749, 19.074], [-5.825, 0.576, 19.077], [-6.144, -2.6, 19.078], [-6.467, -5.771, 19.072], [-0.374, 0.122, 19.078], [-8.39, 2.387, 19.074], [-8.708, -0.787, 19.079], [-9.028, -3.959, 19.076], [-3.261, -1.238, 19.08], [-3.581, -4.413, 19.072], [-3.901, -7.584, 19.075], [-5.713, -7.428, 19.074], [-8.279, -5.614, 19.078], [-4.754, 2.091, 19.079], [-5.072, -1.081, 19.076], [-5.395, -4.254, 19.079], [-10.842, -3.803, 19.072], [-7.317, 3.907, 19.078], [-7.637, 0.731, 19.075], [-7.956, -2.443, 19.072], [-2.187, 0.28, 19.073], [-2.508, -2.897, 19.08], [-2.83, -6.07, 19.079], [-7.531, -7.28, 20.836], [-10.095, -5.465, 20.843], [-6.57, 2.24, 20.837], [-6.894, -0.934, 20.839], [-7.212, -4.107, 20.843], [-4.968, -9.092, 20.84], [-1.441, -1.386, 20.841], [-1.763, -4.561, 20.838], [-9.776, -2.294, 20.839], [-4.004, 0.427, 20.84], [-4.327, -2.747, 20.842], [-4.649, -5.921, 20.837], [-2.941, 1.936, 22.606], [-5.502, 3.747, 22.599], [-5.826, 0.574, 22.603], [-6.143, -2.598, 22.6], [-6.464, -5.772, 22.6], [-0.374, 0.123, 22.599], [-8.389, 2.39, 22.598], [-8.711, -0.787, 22.605], [-9.03, -3.958, 22.604], [-3.26, -1.238, 22.603], [-3.58, -4.414, 22.6], [-3.901, -7.584, 22.606], [-5.715, -7.427, 22.602], [-8.277, -5.615, 22.606], [-4.753, 2.093, 22.6], [-5.072, -1.083, 22.601], [-5.392, -4.256, 22.604], [-10.842, -3.802, 22.603], [-7.316, 3.906, 22.606], [-7.636, 0.731, 22.599], [-7.959, -2.442, 22.6], [-2.189, 0.28, 22.599], [-2.507, -2.894, 22.604], [-2.83, -6.068, 22.6], [-7.53, -7.278, 24.352], [-10.089, -5.469, 24.356], [-6.572, 2.242, 24.343], [-6.892, -0.939, 24.342], [-7.208, -4.11, 24.344], [-4.971, -9.089, 24.344], [-1.44, -1.38, 24.342], [-1.76, -4.562, 24.344], [-9.783, -2.292, 24.356], [-4.013, 0.43, 24.35], [-4.32, -2.751, 24.349], [-4.648, -5.92, 24.352]]}}], "notes_on_the_results": {"notes": ["the search could add or remove atoms at the chemical potentials given, as if from a reservoir, and the interface energy includes what that gained; had the two crystals been their only source, with pure elements left over, the same cells would give 2.44 J/m², or less if those elements reacted in turn"]}, "run_times": ["structure search with the learned potential PET-MAD, 8 runs (151 to 286 atoms): 742 to 1,901 s each on 16 vCPUs (AMD EPYC).", "r²SCAN relaxation in our DFT code (286 atoms): 215 s on 60 vCPUs (AMD EPYC).", "r²SCAN single point in our DFT code (286 atoms): 707 s on 60 vCPUs (Intel Xeon).", "r²SCAN relaxation in our DFT code, 2 runs (234 to 286 atoms): 260 to 469 s each on 16 vCPUs (AMD EPYC, Intel Xeon).", "r²SCAN single point in our DFT code (234 atoms): 205 s on 16 vCPUs (AMD EPYC).", "r²SCAN single point in our DFT code (286 atoms): 141 s on 60 vCPUs (AMD EPYC)."]}